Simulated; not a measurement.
{"formula": "Tl2AlF5", "space_group": "Cmcm", "property": "band gap", "method": {"name": "HSE06, without phonons or spin–orbit coupling, but for the values that name the coupling", "program": "dft", "known_error": "In our tests on ten ionic halides to which it gave 4 to 6 eV, HSE06 was 1.1 to 2.6 eV narrower than the measured band gap."}, "notes": ["Whether the gap is direct is left open, since the calculated cell is nearly 2 copies of a smaller one, whose bands it folds together.", "The change that spin–orbit coupling makes to the gap is from HSE06 made self-consistent with it.", "In our tests on five halides of Tl or Pb, HSE06's gap with the coupling was 0.4 to 1.0 eV narrower than the measured one."], "caution": "The crystal's structure or ground state is in some doubt; see the notes after the results.", "values": {"band_gap_eV": 4.91, "gap_type": null, "least_direct_gap_eV": null, "band_gap_with_spin_orbit_eV": 4.78}, "structure": {"cell": {"a": 8.831, "b": 8.831, "c": 7.456}, "sites": [["Tl", "8g", 0.2494, 0.252, 0.25], ["Al", "4a", 0, 0, 0], ["F", "4c", 0, 0.0042, 0.25], ["F", "8e", 0.203, 0, 0], ["F", "8f", 0, 0.203, 0.5048]], "relaxed_in": "r²SCAN", "starting_structure": "a measured one from the Crystallography Open Database"}, "ground_state": {"method": "r²SCAN", "program": "dft", "energy_above_hull_meV_per_atom": 12, "band_gap_eV": 4.25, "band_gap_with_spin_orbit_eV": 4.11, "magnetic_order": "none"}, "notes_on_the_results": {"notes": ["The remaining notes are on the crystal's structure and ground state.", "The crystal's relaxation moved far from the starting structure.", "Its volume ends 6% smaller and its cell's b ends 12% shorter than in the measured structure from which it began, which is beyond the usual error.", "The crystal's structure is within 0.1 Å of space group P4/mmm."]}, "run_times": {"this_property": ["HSE06 single point with band energies, 2 runs (16 atoms, 3×3×3 k-mesh): 18 s (bands at 1 k-point) and 20 s (bands at 4 k-points) on 16 vCPUs (AMD EPYC).", "HSE06+SOC single point with band energies (16 atoms, 3×3×3 k-mesh, bands at 1 k-point): 84 s on 32 vCPUs (AMD EPYC).", "Together these used 55 vCPU-minutes."]}}